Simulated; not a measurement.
{"material": "amorphous SiO₂/largely crystalline HfO₂ with an oxide layer of 75% Dy and 25% Nb", "family": "dipole layers between amorphous silica and largely crystalline hafnia", "design": {"dopant": "Dy", "codopant": "Nb", "share": 25}, "added_cations_1e14_per_cm2": {"Dy": 5.44, "Nb": 1.81}, "method": "Learned potentials made this structure. NEP89 quenched the two films, and PET-MAD relaxed them, and then, with every mass set to 25 u, melted the middle of the stack at 5000 K, held it at 3200 K for 4.5 ps, cooled it to 1400 K in 9 ps and then to 100 K, and relaxed it. r²SCAN in our DFT code at 500 eV (PAW, Γ point, dipole correction) then relaxed it for up to 12 steps, towards 0.12 eV/Å. Atoms tagged 0 stayed where the potentials put them, and those tagged 2 moved as one body. The undoped stacks' and crystalline oxides' values were calculated beforehand in our DFT code, with the same PAW files. A threshold shift is the vacuum step of a blank, which is the same stack with a layer of HfO₂, less this stack's. The learned potential is poor for open 4f shells, so it melted Y in place of Dy, and only the DFT relaxation tells the two apart. There Dy is trivalent, with its 4f electrons held in the core, so their levels are left out of the gap.", "check_against_measurements": "This method missed its check: for six elements, differences between mean shifts were 0.32 V off, where 0.25 was allowed and predicting no change gives 0.44. That supports a large change's direction, and not its size. The other quantities are unchecked. Measured with Dy alone, in other stacks: about −0.25 V from a 1 nm cap, of which an unknown share reached the interface (Van Elshocht et al., Journal of Vacuum Science and Technology B 27, 209, 2009). No measured shift was compared for Nb.", "limits": "There is no silicon channel, gate metal or fixed charge, and the layer was put at the interface by hand. The potentials have no explicit long-range electrostatics. PET-MAD's energies favour large dipoles more than r²SCAN's do, so it probably exaggerates differences between layers. The slab's free faces can set its gap. The melt's height is fixed by an assumed volume for each oxide, which the added thickness mostly repeats.", "note": "This is one small glass. Its step scatters from glass to glass by 0.6 to 1.2 V, depending on the layer, so only the mean of many is a prediction. A state's shares are as our DFT code divides it among the atoms, and another division would give other shares.", "caution": "Some of these results are doubtful; see the notes after them.", "zero_of_the_shifts": "The blank only adds HfO₂ to HfO₂, which should shift nothing, yet its vacuum step lies 0.26 ± 0.05 V from that of the stack with no layer, for an unknown cause. So the zero of these shifts is unsure by about that much, and those from the blank were mostly more negative than the measured ones.", "threshold_shift_of_all_cells_V": {"mean": -0.32, "standard_error": 0.066, "cells": 128, "mean_from_the_stack_with_no_layer": -0.056}, "r2SCAN": {"vacuum_step_hafnia_less_silica_eV": -1.799, "slab_gap_eV": 3.507, "highest_filled_state_shares": {"Si": 0.03, "O": 0.96, "Hf": 0.0, "Dy": 0.0, "Nb": 0.0}, "lowest_empty_state_shares": {"Si": 0.0, "O": 0.35, "Hf": 0.06, "Dy": 0.04, "Nb": 0.54}, "threshold_shift_V": 1.178, "largest_force_left_eV_per_angstrom": 0.117, "dopants": {"Dy": {"effective_coordination_number": 5.02, "oxygen_bond_angstrom": 2.223, "share_of_its_oxygens_on_Si": 0.33, "share_of_its_oxygens_on_Hf": 0.58}, "Nb": {"effective_coordination_number": 4.53, "oxygen_bond_angstrom": 1.904, "share_of_its_oxygens_on_Si": 0.2, "share_of_its_oxygens_on_Hf": 0.5}}, "Si_O_Si_bridges": 43, "oxygens_on_one_Si": 10, "O_O_bonds": 0}, "structure_from_the_learned_potentials": {"cell_angstrom": [10.5, 10.5, 30.0], "elements": "Si O O Si Si O O O O Si O O O Si O Si O Si O O O O Si O Si Si Si Si O O Si O O O Si Si Si Si O O O O Si O O O Si O O O O O O O O Si O O O O O O O O O Si O Si O Si O Si O O O Hf O O Hf O Hf Hf Hf O O Hf Hf O Hf O O O Hf O Hf O O O O O Hf Hf O O Hf O Hf O O O O O O Hf Hf O O Hf O O O O O Hf O Hf O O O Hf O Hf O O O Hf Hf O O Hf O O O O O Dy O Dy Nb O Nb O Dy O Dy O O O O Dy O O Dy O O O", "tags": "0111101011101010110111000111001100110100100001010011111111011110001000012122112121212112222112111121222122111121111221221211222222122112121121211111111111111111111111", "positions_angstrom": [[6.169, 8.598, 8.76], [0.785, 10.496, 11.78], [1.248, 2.732, 11.789], [0.37, 8.992, 11.412], [8.385, 2.147, 11.812], [3.147, 6.063, 7.0], [3.082, 6.18, 11.93], [7.966, 6.501, 6.257], [5.655, 7.892, 10.161], [10.472, 7.448, 13.905], [8.175, 1.229, 13.107], [3.481, 0.656, 8.42], [7.053, 2.906, 11.321], [1.668, 5.991, 7.691], [6.69, 6.769, 15.385], [1.436, 3.488, 6.391], [6.075, 1.557, 15.932], [1.648, 1.272, 12.37], [7.749, 8.847, 8.951], [4.217, 7.252, 14.372], [5.145, 1.222, 10.405], [1.642, 8.03, 11.215], [9.06, 3.06, 6.737], [9.16, 4.525, 7.381], [2.323, 1.757, 8.608], [0.154, 3.765, 11.191], [6.142, 4.026, 12.064], [1.856, 6.475, 10.815], [2.502, 4.258, 5.378], [5.231, 5.897, 5.6], [8.796, 7.875, 9.647], [9.381, 3.449, 12.167], [0.892, 1.212, 9.129], [1.892, 6.64, 9.17], [6.487, 6.917, 11.195], [2.38, 4.284, 15.705], [6.396, 6.218, 6.744], [5.881, 7.704, 14.233], [6.425, 4.864, 7.682], [9.197, 1.808, 7.77], [9.715, 6.102, 14.301], [5.918, 7.503, 7.6], [6.14, 3.351, 7.104], [2.119, 2.193, 7.055], [5.834, 2.175, 8.174], [3.049, 2.739, 9.74], [3.899, 4.96, 6.028], [6.236, 7.339, 12.726], [10.445, 3.09, 5.797], [4.702, 3.563, 6.355], [6.716, 6.385, 18.613], [3.176, 1.123, 11.891], [0.743, 5.306, 11.166], [8.949, 1.233, 10.512], [6.108, 5.36, 11.105], [3.995, 2.2, 11.014], [4.619, 3.394, 11.905], [10.171, 3.304, 9.716], [7.493, 2.953, 6.222], [6.688, 4.335, 13.558], [8.072, 7.127, 10.888], [9.999, 8.858, 10.069], [1.595, 1.191, 13.941], [9.209, 6.753, 8.588], [0.376, 6.528, 6.77], [5.028, 0.92, 8.839], [10.015, 8.274, 12.594], [9.854, 1.72, 9.253], [5.696, 10.062, 8.339], [9.309, 6.097, 7.14], [1.32, 4.409, 7.751], [2.972, 6.42, 13.548], [7.271, 10.175, 22.804], [5.711, 4.085, 17.28], [2.017, 2.44, 24.57], [5.521, 3.811, 23.094], [0.426, 6.18, 18.746], [1.765, 0.927, 17.045], [3.773, 6.395, 24.197], [9.036, 8.714, 20.979], [2.021, 3.81, 23.097], [5.512, 10.165, 19.299], [9.02, 9.061, 23.097], [8.705, 6.176, 17.105], [5.524, 5.25, 24.62], [7.307, 2.239, 20.499], [0.273, 7.483, 20.496], [7.269, 7.649, 22.613], [0.273, 6.396, 24.197], [0.268, 7.648, 22.612], [9.021, 7.691, 24.57], [5.42, 8.838, 20.95], [1.886, 10.228, 18.621], [5.522, 10.5, 24.62], [2.067, 4.949, 19.188], [1.967, 8.747, 20.968], [8.899, 6.301, 20.217], [8.982, 1.105, 20.819], [2.018, 7.69, 24.572], [3.484, 3.089, 15.938], [2.02, 9.06, 23.098], [7.272, 6.396, 24.196], [3.766, 7.648, 22.614], [10.256, 8.544, 15.082], [0.271, 1.147, 24.195], [0.271, 10.174, 22.806], [0.202, 2.25, 20.476], [5.486, 6.269, 20.811], [2.131, 1.029, 20.19], [7.32, 3.876, 19.261], [0.267, 2.398, 22.61], [3.657, 9.071, 18.966], [10.472, 1.085, 18.746], [9.072, 4.797, 18.73], [7.208, 7.366, 20.553], [9.021, 10.499, 24.62], [3.764, 2.398, 22.611], [5.472, 4.853, 19.301], [0.272, 4.925, 22.807], [2.022, 10.499, 24.621], [1.999, 3.547, 20.895], [5.518, 2.441, 24.566], [0.304, 8.866, 18.908], [3.693, 7.593, 20.532], [2.024, 5.248, 24.622], [3.771, 1.147, 24.195], [9.018, 2.441, 24.566], [3.771, 4.924, 22.807], [5.518, 7.691, 24.568], [9.021, 3.812, 23.094], [8.92, 3.588, 16.965], [7.272, 1.148, 24.193], [3.77, 10.174, 22.807], [1.937, 8.736, 16.848], [5.458, 3.547, 20.929], [5.52, 9.062, 23.096], [3.753, 2.229, 20.462], [7.266, 2.4, 22.61], [5.416, 1.018, 20.776], [10.495, 2.314, 16.99], [9.022, 5.25, 24.62], [9.192, 3.608, 20.856], [7.272, 4.927, 22.804], [4.349, 1.202, 18.404], [0.958, 3.561, 15.769], [8.898, 10.112, 19.21], [7.118, 0.93, 18.897], [3.618, 7.451, 16.969], [7.15, 7.641, 17.221], [3.799, 6.292, 18.869], [4.905, 2.472, 16.972], [5.51, 8.509, 17.066], [8.115, 4.912, 15.13], [2.022, 6.253, 20.705], [10.45, 7.568, 17.047], [1.636, 7.292, 13.905], [7.088, 8.774, 19.091], [6.326, 9.198, 14.541], [2.812, 5.004, 14.309], [7.669, 0.347, 14.945], [8.547, 8.879, 17.071], [2.416, 5.434, 16.887], [1.073, 10.29, 15.329], [9.674, 0.876, 15.887], [0.39, 3.622, 18.793], [3.731, 3.667, 18.969]]}, "structure_after_r2SCAN": {"cell_angstrom": [10.5, 10.5, 30.0], "elements": "Si O O Si Si O O O O Si O O O Si O Si O Si O O O O Si O Si Si Si Si O O Si O O O Si Si Si Si O O O O Si O O O Si O O O O O O O O Si O O O O O O O O O Si O Si O Si O Si O O O Hf O O Hf O Hf Hf Hf O O Hf Hf O Hf O O O Hf O Hf O O O O O Hf Hf O O Hf O Hf O O O O O O Hf Hf O O Hf O O O O O Hf O Hf O O O Hf O Hf O O O Hf Hf O O Hf O O O O O Dy O Dy Nb O Nb O Dy O Dy O O O O Dy O O Dy O O O", "tags": "0111101011101010110111000111001100110100100001010011111111011110001000012122112121212112222112111121222122111121111221221211222222122112121121211111111111111111111111", "positions_angstrom": [[6.169, 8.598, 8.76], [0.651, 10.511, 11.849], [1.19, 2.752, 11.787], [0.247, 9.02, 11.416], [8.249, 2.2, 11.737], [3.147, 6.063, 7.0], [2.859, 6.193, 11.953], [7.966, 6.501, 6.257], [5.57, 7.949, 10.134], [10.169, 7.694, 13.957], [7.897, 1.279, 12.999], [3.481, 0.656, 8.42], [6.978, 3.053, 11.222], [1.668, 5.991, 7.691], [6.198, 7.017, 15.28], [1.436, 3.488, 6.391], [5.545, 1.892, 15.824], [1.584, 1.284, 12.366], [7.749, 8.847, 8.951], [3.841, 7.394, 14.223], [5.119, 1.222, 10.411], [1.51, 8.045, 11.226], [9.06, 3.06, 6.737], [9.16, 4.525, 7.381], [2.323, 1.757, 8.608], [0.077, 3.764, 11.18], [6.002, 4.082, 12.014], [1.707, 6.492, 10.79], [2.502, 4.258, 5.378], [5.231, 5.897, 5.6], [8.746, 7.843, 9.657], [9.302, 3.428, 12.136], [0.892, 1.212, 9.129], [1.892, 6.64, 9.17], [6.35, 6.968, 11.179], [1.728, 4.442, 15.643], [6.396, 6.218, 6.744], [5.452, 7.914, 14.092], [6.425, 4.864, 7.682], [9.197, 1.808, 7.77], [9.39, 6.462, 14.625], [5.918, 7.503, 7.6], [6.14, 3.351, 7.104], [2.119, 2.193, 7.055], [5.834, 2.175, 8.174], [3.029, 2.755, 9.725], [3.899, 4.96, 6.028], [6.04, 7.467, 12.68], [10.445, 3.09, 5.797], [4.702, 3.563, 6.355], [5.869, 6.873, 18.55], [3.077, 1.076, 11.811], [0.585, 5.334, 11.127], [8.874, 1.27, 10.477], [5.887, 5.435, 11.101], [3.937, 2.173, 10.998], [4.522, 3.36, 11.92], [10.155, 3.301, 9.694], [7.493, 2.953, 6.222], [6.502, 4.409, 13.515], [7.948, 7.09, 10.86], [9.928, 8.866, 10.053], [1.588, 1.254, 13.942], [9.209, 6.753, 8.588], [0.376, 6.528, 6.77], [5.028, 0.92, 8.839], [9.81, 8.251, 12.504], [9.854, 1.72, 9.253], [5.696, 10.062, 8.339], [9.309, 6.097, 7.14], [1.32, 4.409, 7.751], [2.607, 6.539, 13.517], [6.426, 10.674, 22.686], [4.929, 4.518, 17.171], [1.173, 2.938, 24.451], [4.677, 4.31, 22.976], [-0.392, 6.584, 18.643], [1.045, 1.291, 17.132], [2.928, 6.893, 24.079], [8.16, 9.206, 20.858], [1.176, 4.308, 22.978], [4.714, 10.681, 19.269], [8.176, 9.56, 22.979], [7.892, 6.579, 17.136], [4.679, 5.748, 24.502], [6.492, 2.729, 20.394], [-0.595, 7.912, 20.375], [6.425, 8.148, 22.494], [-0.572, 6.895, 24.079], [-0.576, 8.147, 22.494], [8.176, 8.189, 24.452], [4.645, 9.315, 20.865], [1.068, 10.53, 18.675], [4.678, 10.998, 24.501], [1.269, 5.394, 19.098], [1.103, 9.276, 20.776], [8.071, 6.79, 20.13], [8.155, 1.588, 20.726], [1.173, 8.188, 24.454], [2.813, 3.243, 15.901], [1.176, 9.559, 22.98], [6.428, 6.894, 24.078], [2.921, 8.147, 22.495], [9.826, 8.94, 14.928], [-0.574, 1.645, 24.076], [-0.574, 10.672, 22.688], [-0.572, 2.674, 20.385], [4.614, 6.764, 20.696], [1.336, 1.513, 20.119], [6.504, 4.37, 19.172], [-0.578, 2.896, 22.492], [2.927, 9.632, 18.947], [9.669, 1.483, 18.707], [8.333, 5.199, 18.715], [6.351, 7.876, 20.417], [8.176, 10.998, 24.502], [2.92, 2.896, 22.493], [4.654, 5.327, 19.187], [-0.572, 5.424, 22.689], [1.177, 10.997, 24.503], [1.182, 4.033, 20.819], [4.674, 2.94, 24.447], [-0.607, 9.254, 18.789], [2.88, 8.069, 20.389], [1.179, 5.746, 24.504], [2.927, 1.646, 24.077], [8.174, 2.94, 24.448], [2.927, 5.423, 22.688], [4.674, 8.189, 24.45], [8.177, 4.31, 22.976], [8.248, 3.984, 16.945], [6.427, 1.646, 24.075], [2.926, 10.672, 22.689], [1.188, 9.068, 16.887], [4.646, 4.042, 20.83], [4.676, 9.56, 22.978], [2.947, 2.72, 20.369], [6.422, 2.899, 22.492], [4.625, 1.511, 20.743], [9.808, 2.671, 16.968], [8.178, 5.748, 24.502], [8.415, 4.097, 20.703], [6.427, 5.425, 22.686], [3.67, 1.743, 18.336], [0.294, 3.729, 15.578], [8.056, 10.581, 19.097], [6.314, 1.449, 18.799], [2.728, 7.629, 16.629], [6.33, 8.006, 17.073], [2.946, 6.8, 18.7], [4.347, 2.81, 16.849], [4.62, 8.621, 16.786], [7.643, 5.247, 15.158], [1.206, 6.762, 20.592], [9.591, 7.988, 16.911], [1.33, 7.474, 14.016], [6.224, 9.267, 18.898], [5.778, 9.434, 14.41], [2.344, 5.165, 14.317], [7.103, 0.6, 14.833], [7.713, 9.289, 16.834], [1.653, 5.593, 16.817], [0.499, 10.731, 15.343], [9.042, 1.242, 15.837], [-0.333, 4.012, 18.716], [2.928, 4.171, 18.928]]}, "notes_on_the_results": {"known_limit": "Where our DFT code holds a lanthanide's 4f shell in the core, it uses pslibrary's PAW files with an added f projector. That projector was set by agreement with VASP, so a repeat in VASP isn't wholly independent. "}, "run_times": ["melt and quench of 2 cells with the learned potential PET-MAD, 64 runs (166 atoms): 2,020 to 5,031 s each on 4 vCPUs (AMD EPYC, Intel Xeon).", "r²SCAN relaxation in our DFT code, 128 runs (166 atoms): 117 to 952 s each on 16 vCPUs (AMD EPYC, Intel Xeon).", "HSE06 single point in our DFT code, 4 runs (166 atoms): 514 to 1,185 s each on 16 vCPUs (AMD EPYC, Intel Xeon)."]}